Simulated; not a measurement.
{"formula": "K8HI4Cl3", "space_group": "R-3m", "property": "relaxed structure and formation energy", "method": {"name": "r²SCAN+rVV10", "program": "dft"}, "notes": ["A learned potential took the relaxation's first steps, and DFT finished it. No distortion of lower symmetry was looked for, except any that an order of spins or orbitals brings, so the crystal may be unstable against one.", "The values with spin–orbit coupling rest on a further run, with no atom moved. All the others leave it out.", "The hull is built from a list of measured and predicted phases of these elements, in the same method. Most of those were relaxed by a learned potential and then loosely by DFT, which in a few left the potential's cell as it was.", "A label such as K1 counts that element's sites, in the structure's order.", "The formation energy is relative to bcc K, H₂ molecules, solid I₂ and Cl₂ molecules.", "Our list of phases has no other structure of this formula, so none was compared.", "The gap in r²SCAN+rVV10 is typically 20 to 30% too narrow, by our tests."], "caution": "Some of these results are doubtful; see the notes after them.", "structure": {"cell": {"a": 9.277, "c": 22.912}, "sites": [["K", "6c", 0, 0, 0.2604], ["K", "18h", 0.1633, 0.8367, 0.0717], ["H", "3a", 0, 0, 0], ["I", "3b", 0, 0, 0.5], ["I", "9d", 0.5, 0, 0.5], ["Cl", "9e", 0.5, 0, 0]], "relaxed_in": "r²SCAN+rVV10", "before_relaxation": {"source": "a calculated one from the Alexandria database", "space_group": "R-3m", "cell": {"a": 9.467, "c": 23.521}, "sites": [["K", "6c", 0, 0, 0.2597], ["K", "18h", 0.1635, 0.8365, 0.0725], ["H", "3a", 0, 0, 0], ["I", "3b", 0, 0, 0.5], ["I", "9d", 0.5, 0, 0.5], ["Cl", "9e", 0.5, 0, 0]]}}, "values": {"formation_energy_eV_per_atom": -1.712, "energy_above_hull_meV_per_atom": 31, "cohesive_energy_eV_per_atom": 2.93, "band_gap_eV": 4.14, "density_g_per_cm3": 2.71, "volume_Å3_per_atom": 35.58, "magnetic_order": "none", "formation_energy_with_spin_orbit_eV_per_atom": -1.705, "band_gap_with_spin_orbit_eV": 4.12, "dimensions_of_bonding": 3, "is_polar": false, "nearest_neighbours_Å": {"K–H": 3.09, "K–Cl": 3.16, "K–I": 3.43}, "neighbours": {"K1": "3 Cl at 3.16 Å and 3 I at 3.43 Å [KCl₃I₃ octahedron, angles 85 to 95°]", "K2": "1 H at 3.09 Å, 2 Cl at 3.16 Å and 3 I (2 at 3.43 and 1 at 3.49 Å) [KHCl₂I₃ octahedron, uneven bonds, angles 84 to 96°]", "H": "6 K at 3.09 Å", "I1": "6 K at 3.49 Å", "I2": "6 K at 3.43 Å", "Cl": "6 K at 3.16 Å"}, "lowest_mixture_of_other_formulas": [{"formula": "KI", "space_group": "Fm-3m", "share_of_atoms": 0.5, "formation_energy_eV_per_atom": -1.693, "structure_is_from": "the Materials Project"}, {"formula": "KCl", "space_group": "Fm-3m", "share_of_atoms": 0.375, "formation_energy_eV_per_atom": -2.288, "structure_is_from": "the Materials Project"}, {"formula": "KH", "space_group": "Fm-3m", "share_of_atoms": 0.125, "formation_energy_eV_per_atom": -0.309, "structure_is_from": "the Materials Project"}], "energy_above_that_mixture_meV_per_atom": 31}, "notes_on_the_results": {"notes": ["No moments survive from a start with parallel spins.", "Whether the band gap is direct is left open, since the calculated cell is nearly 4 copies of a smaller one, whose bands it folds together."], "on_the_method": {"known_error": "On compounds with a large volume per atom in our tests, it missed measured formation enthalpies by 0.06 eV per atom and volumes by 1.7% on average. Its competing phases and elements may have used any of our builds. Put on one zero, their energies agreed within 0.13 meV per atom in nine of ten, but about one magnetic run in fifty ended in another state."}}, "run_times": {"relaxation_and_ground_state": ["The learned potential PET-MAD, first guess at the structure, which DFT may not use (16 atoms): 11 s on 4 vCPUs (Intel Xeon).", "r²SCAN+rVV10 single point, 2 runs (16 atoms, 16 k-points): 10 s and 26 s (spin-polarised) on 4 vCPUs (Intel Xeon).", "r²SCAN+rVV10 relaxation, 2 runs (16 atoms): 11 s (4×4×4 k-mesh, 2 steps) and 15 s (16 k-points, 6 steps) on 16 vCPUs (Intel Xeon).", "r²SCAN+rVV10 single point with band energies (16 atoms, 16 k-points, bands at 30 k-points): 10 s on 16 vCPUs (Intel Xeon).", "r²SCAN+rVV10 single point with band energies (16 atoms, 16 k-points, bands at 6 k-points): 13 s on 4 vCPUs (Intel Xeon).", "r²SCAN+rVV10+SOC single point with band energies (16 atoms, 16 k-points, bands at 9 k-points): 21 s on 16 vCPUs (Intel Xeon).", "Together these used 19 vCPU-minutes."]}}